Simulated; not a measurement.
{"material": "amorphous Nb₀.₈Sn₀.₂O₁.₇₅N₀.₄₄ on 4H-SiC", "family": "amorphous insulators on GaN and silicon carbide", "design": {"channel": "4H-SiC", "host": "Nb", "guest": "Sn", "share": 0.2, "nitrogen": 0.2}, "what": "one periodic stack of amorphous Nb₀.₈Sn₀.₂O₁.₇₅N₀.₄₄ and 4H-SiC(0001), with two interfaces", "formula": "Nb24Sn6C120H24N16O60Si120", "method": "Quenched from the melt with the learned potential PET-MAD, and partly relaxed in r²SCAN with the channel's inner planes held. The barriers use this stack's line-up, HSE06 edges for the channel, and dielectric-dependent PBE0 edges for the vibrating glass. The channel is two mirrored halves, whose backs are capped with hydrogen and face each other across a gap.", "check_against_measurements": {"summary": "Barriers for holes were compared with 18 photoemission values from three groups, mostly of simple oxides on GaN. A change of insulator within one group's values was 0.63 eV off, against 1.03 eV for predicting no change, but among the metal oxides alone it was hardly better than predicting no change. Barriers for electrons failed the same check (1.6 eV off, no better than no change), and oxynitrides, the interface's own dipole and the other properties are unchecked.", "properties": {"barrier for holes": {"bar": "missed, with an error in a change of 0.63 eV, where 0.5 was allowed and predicting no change gives 1.03", "least_change_taken_as_resolved": "0.65 eV"}}, "failed": {"barrier for electrons": "an error in a change of 1.63 eV, against a bar of 0.50 and 1.60 for predicting no change"}}, "known_limit": "Against 12 measured cases on GaN and SiC, ten of this method's conduction edges were within about 0.8 eV, as often high as low. MgO's was about 3 eV too low, and that of an oxide of Al and Ti 1.5 eV too high. So a change in the barrier for electrons between insulators was no better than predicting none.", "caveats": ["By our own rule, a cell is partly crystallised if its cations' strongest Bragg peak is over half a perfect crystal's. Glassy ones have 0.15 to 0.4 of it, and some lie between.", "The hybrid's gaps of these glasses can miss those of real films by about 2 eV either way. Silica's is 9.9 eV against a measured 8.9 (Afanas'ev and Stesmans, 2000), and MgO's barriers on GaN are 2.3 eV for holes and 0.1 for electrons, against a measured 1.2 and 2.8 (Supardan and colleagues, 2019)."], "quench_ps": 14.1, "partly_crystallised": false, "strongest_bragg_peak_of_the_cations": 0.4, "barriers_ev": {"electrons": -1.021, "holes": 1.664}, "r2scan_gap_at_one_k_point_ev": 0.703, "largest_force_left_ev_angstrom": 0.509, "structure_from_learned_potential": {"lattice_angstrom": [[9.228, 5.328, 0.0], [-9.228, 5.328, 0.0], [0.0, 0.0, 46.12]], "sites_fractional": [["Si", 0.003, 0.5031, 0.5947], ["Si", 0.169, 0.8344, 0.5946], ["Si", 0.0035, 0.0025, 0.5943], ["Si", 0.1715, 0.3375, 0.5939], ["Si", 0.3382, 0.6702, 0.5939], ["Si", 0.3345, 0.1687, 0.5937], ["Si", 0.5012, 0.5043, 0.5943], ["Si", 0.6686, 0.834, 0.5941], ["Si", 0.5108, 0.0056, 0.5963], ["Si", 0.672, 0.3381, 0.595], ["Si", 0.8325, 0.6665, 0.5948], ["Si", 0.8384, 0.1733, 0.5938], ["C", 0.17, 0.6686, 0.581], ["C", 0.3392, 0.0022, 0.5816], ["C", 0.1681, 0.1687, 0.5798], ["C", 0.3361, 0.5035, 0.5797], ["C", 0.5038, 0.8371, 0.5804], ["C", 0.5033, 0.3364, 0.5811], ["C", 0.6682, 0.6686, 0.5801], ["C", 0.8359, 0.0032, 0.5812], ["C", 0.6717, 0.1722, 0.5805], ["C", 0.8365, 0.5029, 0.5803], ["C", 0.0007, 0.8337, 0.5809], ["C", 0.0041, 0.3369, 0.5805], ["Si", 0.167, 0.6669, 0.54], ["Si", 0.3347, 0.0003, 0.5404], ["Si", 0.1668, 0.1668, 0.5395], ["Si", 0.3339, 0.5006, 0.5395], ["Si", 0.5006, 0.8341, 0.5399], ["Si", 0.5008, 0.3339, 0.54], ["Si", 0.6667, 0.6669, 0.5397], ["Si", 0.8337, 0.0005, 0.54], ["Si", 0.6672, 0.1676, 0.5399], ["Si", 0.8338, 0.5004, 0.5399], ["Si", 0.9999, 0.8331, 0.54], ["Si", 0.0005, 0.3339, 0.5398], ["C", 0.1667, 0.5, 0.5261], ["C", 0.3333, 0.8333, 0.5261], ["C", 0.1667, 1.0, 0.5261], ["C", 0.3333, 0.3333, 0.5261], ["C", 0.5, 0.6667, 0.5261], ["C", 0.5, 0.1667, 0.5261], ["C", 0.6667, 0.5, 0.5261], ["C", 0.8333, 0.8333, 0.5261], ["C", 0.6667, 1.0, 0.5261], ["C", 0.8333, 0.3333, 0.5261], ["C", 0.0, 0.6667, 0.5261], ["C", 0.0, 0.1667, 0.5261], ["Si", 0.1667, 0.5, 0.485], ["Si", 0.3333, 0.8333, 0.485], ["Si", 0.1667, 1.0, 0.485], ["Si", 0.3333, 0.3333, 0.485], ["Si", 0.5, 0.6667, 0.485], ["Si", 0.5, 0.1667, 0.485], ["Si", 0.6667, 0.5, 0.485], ["Si", 0.8333, 0.8333, 0.485], ["Si", 0.6667, 1.0, 0.485], ["Si", 0.8333, 0.3333, 0.485], ["Si", 0.0, 0.6667, 0.485], ["Si", 0.0, 0.1667, 0.485], ["C", 0.1667, 0.6667, 0.4713], ["C", 0.3333, 0.0, 0.4713], ["C", 0.1667, 0.1667, 0.4713], ["C", 0.3333, 0.5, 0.4713], ["C", 0.5, 0.8333, 0.4713], ["C", 0.5, 0.3333, 0.4713], ["C", 0.6667, 0.6667, 0.4713], ["C", 0.8333, 0.0, 0.4713], ["C", 0.6667, 0.1667, 0.4713], ["C", 0.8333, 0.5, 0.4713], ["C", 0.0, 0.8333, 0.4713], ["C", 0.0, 0.3333, 0.4713], ["Si", 0.1667, 0.6667, 0.4304], ["Si", 0.3333, 0.0, 0.4304], ["Si", 0.1667, 0.1667, 0.4304], ["Si", 0.3333, 0.5, 0.4304], ["Si", 0.5, 0.8333, 0.4304], ["Si", 0.5, 0.3333, 0.4304], ["Si", 0.6667, 0.6667, 0.4304], ["Si", 0.8333, 0.0, 0.4304], ["Si", 0.6667, 0.1667, 0.4304], ["Si", 0.8333, 0.5, 0.4304], ["Si", 0.0, 0.8333, 0.4304], ["Si", 0.0, 0.3333, 0.4304], ["C", 1.0, 0.5, 0.4169], ["C", 0.1667, 0.8333, 0.4169], ["C", 0.0, 0.0, 0.4169], ["C", 0.1667, 0.3333, 0.4169], ["C", 0.3333, 0.6667, 0.4169], ["C", 0.3333, 0.1667, 0.4169], ["C", 0.5, 0.5, 0.4169], ["C", 0.6667, 0.8333, 0.4169], ["C", 0.5, 1.0, 0.4169], ["C", 0.6667, 0.3333, 0.4169], ["C", 0.8333, 0.6667, 0.4169], ["C", 0.8333, 0.1667, 0.4169], ["Si", 1.0, 0.5, 0.3758], ["Si", 0.1667, 0.8333, 0.3758], ["Si", 0.0, 0.0, 0.3758], ["Si", 0.1667, 0.3333, 0.3758], ["Si", 0.3333, 0.6667, 0.3758], ["Si", 0.3333, 0.1667, 0.3758], ["Si", 0.5, 0.5, 0.3758], ["Si", 0.6667, 0.8333, 0.3758], ["Si", 0.5, 1.0, 0.3758], ["Si", 0.6667, 0.3333, 0.3758], ["Si", 0.8333, 0.6667, 0.3758], ["Si", 0.8333, 0.1667, 0.3758], ["C", 0.1667, 0.6667, 0.3621], ["C", 0.3333, 0.0, 0.3621], ["C", 0.1667, 0.1667, 0.3621], ["C", 0.3333, 0.5, 0.3621], ["C", 0.5, 0.8333, 0.3621], ["C", 0.5, 0.3333, 0.3621], ["C", 0.6667, 0.6667, 0.3621], ["C", 0.8333, 0.0, 0.3621], ["C", 0.6667, 0.1667, 0.3621], ["C", 0.8333, 0.5, 0.3621], ["C", 0.0, 0.8333, 0.3621], ["C", 0.0, 0.3333, 0.3621], ["H", 0.1667, 0.6667, 0.3389], ["H", 0.3333, 0.0, 0.3389], ["H", 0.1667, 0.1667, 0.3389], ["H", 0.3333, 0.5, 0.3389], ["H", 0.5, 0.8333, 0.3389], ["H", 0.5, 0.3333, 0.3389], ["H", 0.6667, 0.6667, 0.3389], ["H", 0.8333, 0.0, 0.3389], ["H", 0.6667, 0.1667, 0.3389], ["H", 0.8333, 0.5, 0.3389], ["H", 0.0, 0.8333, 0.3389], ["H", 0.0, 0.3333, 0.3389], ["Si", 0.9948, 0.4991, 0.9999], ["Si", 0.1666, 0.8349, 0.0016], ["Si", 0.0029, 0.0029, 0.998], ["Si", 0.1646, 0.3367, 0.9987], ["Si", 0.331, 0.6685, 0.9999], ["Si", 0.329, 0.1651, 0.0009], ["Si", 0.4978, 0.5002, 0.9978], ["Si", 0.6676, 0.8358, 0.9999], ["Si", 0.4978, 0.001, 0.0011], ["Si", 0.6649, 0.3346, 0.0004], ["Si", 0.8338, 0.6688, 1.0], ["Si", 0.8301, 0.1678, 0.9994], ["C", 0.1629, 0.6649, 0.0139], ["C", 0.3331, 0.0013, 0.0149], ["C", 0.1644, 0.1698, 0.0132], ["C", 0.3324, 0.5017, 0.0128], ["C", 0.4989, 0.8338, 0.0136], ["C", 0.4978, 0.3341, 0.0129], ["C", 0.6642, 0.6664, 0.0131], ["C", 0.8358, 0.0031, 0.0129], ["C", 0.6647, 0.1676, 0.014], ["C", 0.8315, 0.5007, 0.0139], ["C", 0.0005, 0.8368, 0.0137], ["C", 0.9972, 0.3338, 0.0132], ["Si", 0.1657, 0.6658, 0.0546], ["Si", 0.3335, 0.0004, 0.0551], ["Si", 0.1656, 0.1671, 0.0542], ["Si", 0.3334, 0.5003, 0.054], ["Si", 0.4998, 0.833, 0.0545], ["Si", 0.4996, 0.3338, 0.0542], ["Si", 0.6658, 0.6663, 0.054], ["Si", 0.8344, 0.0007, 0.054], ["Si", 0.6664, 0.1668, 0.0547], ["Si", 0.8333, 0.5003, 0.0546], ["Si", 0.9999, 0.8343, 0.0544], ["Si", 0.9996, 0.3332, 0.0542], ["C", 0.1667, 0.5, 0.0681], ["C", 0.3333, 0.8333, 0.0681], ["C", 0.1667, 1.0, 0.0681], ["C", 0.3333, 0.3333, 0.0681], ["C", 0.5, 0.6667, 0.0681], ["C", 0.5, 0.1667, 0.0681], ["C", 0.6667, 0.5, 0.0681], ["C", 0.8333, 0.8333, 0.0681], ["C", 0.6667, 1.0, 0.0681], ["C", 0.8333, 0.3333, 0.0681], ["C", 0.0, 0.6667, 0.0681], ["C", 0.0, 0.1667, 0.0681], ["Si", 0.1667, 0.5, 0.1092], ["Si", 0.3333, 0.8333, 0.1092], ["Si", 0.1667, 1.0, 0.1092], ["Si", 0.3333, 0.3333, 0.1092], ["Si", 0.5, 0.6667, 0.1092], ["Si", 0.5, 0.1667, 0.1092], ["Si", 0.6667, 0.5, 0.1092], ["Si", 0.8333, 0.8333, 0.1092], ["Si", 0.6667, 1.0, 0.1092], ["Si", 0.8333, 0.3333, 0.1092], ["Si", 0.0, 0.6667, 0.1092], ["Si", 0.0, 0.1667, 0.1092], ["C", 0.1667, 0.6667, 0.1229], ["C", 0.3333, 0.0, 0.1229], ["C", 0.1667, 0.1667, 0.1229], ["C", 0.3333, 0.5, 0.1229], ["C", 0.5, 0.8333, 0.1229], ["C", 0.5, 0.3333, 0.1229], ["C", 0.6667, 0.6667, 0.1229], ["C", 0.8333, 0.0, 0.1229], ["C", 0.6667, 0.1667, 0.1229], ["C", 0.8333, 0.5, 0.1229], ["C", 0.0, 0.8333, 0.1229], ["C", 0.0, 0.3333, 0.1229], ["Si", 0.1667, 0.6667, 0.1638], ["Si", 0.3333, 0.0, 0.1638], ["Si", 0.1667, 0.1667, 0.1638], ["Si", 0.3333, 0.5, 0.1638], ["Si", 0.5, 0.8333, 0.1638], ["Si", 0.5, 0.3333, 0.1638], ["Si", 0.6667, 0.6667, 0.1638], ["Si", 0.8333, 0.0, 0.1638], ["Si", 0.6667, 0.1667, 0.1638], ["Si", 0.8333, 0.5, 0.1638], ["Si", 0.0, 0.8333, 0.1638], ["Si", 0.0, 0.3333, 0.1638], ["C", 1.0, 0.5, 0.1773], ["C", 0.1667, 0.8333, 0.1773], ["C", 0.0, 0.0, 0.1773], ["C", 0.1667, 0.3333, 0.1773], ["C", 0.3333, 0.6667, 0.1773], ["C", 0.3333, 0.1667, 0.1773], ["C", 0.5, 0.5, 0.1773], ["C", 0.6667, 0.8333, 0.1773], ["C", 0.5, 1.0, 0.1773], ["C", 0.6667, 0.3333, 0.1773], ["C", 0.8333, 0.6667, 0.1773], ["C", 0.8333, 0.1667, 0.1773], ["Si", 1.0, 0.5, 0.2184], ["Si", 0.1667, 0.8333, 0.2184], ["Si", 0.0, 0.0, 0.2184], ["Si", 0.1667, 0.3333, 0.2184], ["Si", 0.3333, 0.6667, 0.2184], ["Si", 0.3333, 0.1667, 0.2184], ["Si", 0.5, 0.5, 0.2184], ["Si", 0.6667, 0.8333, 0.2184], ["Si", 0.5, 1.0, 0.2184], ["Si", 0.6667, 0.3333, 0.2184], ["Si", 0.8333, 0.6667, 0.2184], ["Si", 0.8333, 0.1667, 0.2184], ["C", 0.1667, 0.6667, 0.232], ["C", 0.3333, 0.0, 0.232], ["C", 0.1667, 0.1667, 0.232], ["C", 0.3333, 0.5, 0.232], ["C", 0.5, 0.8333, 0.232], ["C", 0.5, 0.3333, 0.232], ["C", 0.6667, 0.6667, 0.232], ["C", 0.8333, 0.0, 0.232], ["C", 0.6667, 0.1667, 0.232], ["C", 0.8333, 0.5, 0.232], ["C", 0.0, 0.8333, 0.232], ["C", 0.0, 0.3333, 0.232], ["H", 0.1667, 0.6667, 0.2552], ["H", 0.3333, 0.0, 0.2552], ["H", 0.1667, 0.1667, 0.2552], ["H", 0.3333, 0.5, 0.2552], ["H", 0.5, 0.8333, 0.2552], ["H", 0.5, 0.3333, 0.2552], ["H", 0.6667, 0.6667, 0.2552], ["H", 0.8333, 0.0, 0.2552], ["H", 0.6667, 0.1667, 0.2552], ["H", 0.8333, 0.5, 0.2552], ["H", 0.0, 0.8333, 0.2552], ["H", 0.0, 0.3333, 0.2552], ["O", 0.9129, 0.1549, 0.8616], ["Nb", 0.1939, 0.0957, 0.9311], ["O", 0.3159, 0.5169, 0.9125], ["Nb", 0.464, 0.4818, 0.9195], ["N", 0.5346, 0.8659, 0.6776], ["O", 0.4887, 0.4927, 0.9626], ["O", 0.7515, 0.0144, 0.7402], ["Nb", 0.1629, 0.9858, 0.652], ["N", 0.1422, 0.482, 0.8422], ["O", 0.7449, 0.8531, 0.8006], ["Sn", 0.8551, 0.3592, 0.6567], ["N", 0.9787, 0.3498, 0.6913], ["O", 0.7633, 0.8587, 0.8604], ["N", 0.6834, 0.8594, 0.9631], ["N", 0.9767, 0.8708, 0.9083], ["O", 0.6996, 0.1703, 0.6808], ["O", 0.0231, 0.9525, 0.8494], ["Nb", 0.3013, 0.3001, 0.7735], ["N", 0.4969, 0.5074, 0.6316], ["Nb", 0.4892, 0.6878, 0.6586], ["Nb", 0.708, 0.9999, 0.6552], ["Nb", 0.6707, 0.4472, 0.8634], ["O", 0.8095, 0.6508, 0.6297], ["N", 0.0449, 0.4194, 0.8262], ["O", 0.8042, 0.4906, 0.6797], ["Sn", 0.0741, 0.707, 0.6993], ["N", 0.8398, 0.6801, 0.9635], ["Sn", 0.2767, 0.7478, 0.755], ["Nb", 0.0926, 0.9193, 0.767], ["O", 0.492, 0.8851, 0.9172], ["Nb", 0.8131, 0.7973, 0.9389], ["Nb", 0.3216, 0.8646, 0.9365], ["O", 0.8412, 0.1819, 0.63], ["O", 0.1866, 0.1073, 0.7876], ["O", 0.3606, 0.2742, 0.9196], ["Nb", 0.7972, 0.3588, 0.9332], ["Nb", 0.6554, 0.932, 0.7755], ["N", 0.5662, 0.1107, 0.7299], ["O", 0.6501, 0.6615, 0.9182], ["O", 0.8114, 0.171, 0.9639], ["O", 0.3825, 0.4112, 0.8055], ["N", 0.6666, 0.8362, 0.6317], ["O", 0.7799, 0.6179, 0.8398], ["O", 0.5504, 0.3018, 0.8387], ["O", 0.6978, 0.1827, 0.9162], ["O", 0.6754, 0.3412, 0.9649], ["Nb", 0.6699, 0.5255, 0.6601], ["O", 0.0035, 0.5009, 0.6297], ["N", 0.1656, 0.8444, 0.6315], ["O", 0.0806, 0.758, 0.7448], ["O", 0.2977, 0.3819, 0.737], ["O", 0.9853, 0.821, 0.7988], ["Nb", 0.8439, 0.8114, 0.8296], ["O", 0.4953, 0.9942, 0.9654], ["O", 0.9224, 0.8946, 0.7449], ["N", 0.3094, 0.8218, 0.7131], ["O", 0.3067, 0.1447, 0.9662], ["O", 0.3341, 0.0405, 0.6779], ["O", 0.7489, 0.4549, 0.9062], ["O", 0.1418, 0.6173, 0.7865], ["Nb", 0.4972, 0.1178, 0.7664], ["O", 0.0303, 0.8974, 0.6862], ["Sn", 0.3528, 0.303, 0.8473], ["O", 0.6264, 0.0873, 0.7904], ["O", 0.8627, 0.3263, 0.7503], ["O", 0.0136, 0.0038, 0.9619], ["O", 0.116, 0.316, 0.7814], ["Sn", 0.1053, 0.7963, 0.8858], ["O", 0.0126, 0.2022, 0.7286], ["O", 0.7976, 0.9805, 0.913], ["O", 0.182, 0.6885, 0.9179], ["O", 0.3213, 0.5156, 0.6799], ["O", 0.8492, 0.0379, 0.6862], ["Nb", 0.0445, 0.4297, 0.7711], ["O", 0.6396, 0.6629, 0.679], ["N", 0.5153, 0.4642, 0.8777], ["O", 0.1863, 0.8433, 0.9668], ["O", 0.3187, 0.6739, 0.9643], ["O", 0.547, 0.0184, 0.6305], ["O", 0.161, 0.3452, 0.9633], ["O", 0.6859, 0.3506, 0.6305], ["Nb", 0.6687, 0.9972, 0.9376], ["O", 0.1896, 0.3474, 0.6286], ["N", 0.2677, 0.9786, 0.9129], ["O", 0.9885, 0.3954, 0.9109], ["Nb", 0.8181, 0.1916, 0.7168], ["O", 0.1799, 0.0721, 0.7322], ["O", 0.4751, 0.2791, 0.7668], ["Nb", 0.007, 0.0236, 0.7142], ["Nb", 0.9422, 0.9977, 0.883], ["O", 0.8158, 0.3712, 0.859], ["O", 0.1751, 0.2226, 0.6834], ["Nb", 0.3326, 0.3283, 0.6536], ["O", 0.9851, 0.4874, 0.9635], ["O", 0.0155, 0.0066, 0.6295], ["O", 0.0982, 0.1609, 0.9036], ["O", 0.4982, 0.3659, 0.6766], ["O", 0.1548, 0.5196, 0.7365], ["O", 0.3567, 0.6771, 0.6291], ["N", 0.4769, 0.7914, 0.7674], ["Nb", 0.4541, 0.9878, 0.6962], ["Nb", 0.1689, 0.3822, 0.7051], ["N", 0.3178, 0.1736, 0.6306], ["Sn", 0.1612, 0.5052, 0.9391], ["Nb", 0.9587, 0.3378, 0.869], ["O", 0.3089, 0.9503, 0.7718]]}, "structure_after_r2scan": {"lattice_angstrom": [[9.228, 5.328, 0.0], [-9.228, 5.328, 0.0], [0.0, 0.0, 46.12]], "sites_fractional": [["Si", 0.0019, 0.5014, 0.5946], ["Si", 0.1665, 0.8336, 0.595], ["Si", 0.0016, 0.0013, 0.594], ["Si", 0.1706, 0.3353, 0.5937], ["Si", 0.3363, 0.6681, 0.5935], ["Si", 0.3325, 0.1656, 0.5932], ["Si", 0.4999, 0.5022, 0.5936], ["Si", 0.6671, 0.8319, 0.5931], ["Si", 0.5077, 0.0029, 0.595], ["Si", 0.6703, 0.3363, 0.5945], ["Si", 0.8313, 0.6648, 0.5945], ["Si", 0.8368, 0.1712, 0.5932], ["C", 0.1685, 0.6681, 0.5815], ["C", 0.3369, 0.9997, 0.5816], ["C", 0.1667, 0.1668, 0.5797], ["C", 0.3346, 0.5019, 0.5798], ["C", 0.5018, 0.8348, 0.5802], ["C", 0.5016, 0.3342, 0.5812], ["C", 0.6673, 0.6666, 0.58], ["C", 0.8345, 0.0017, 0.581], ["C", 0.6699, 0.1703, 0.5804], ["C", 0.8357, 0.5014, 0.5804], ["C", 0.999, 0.8325, 0.581], ["C", 0.0034, 0.3354, 0.5807], ["Si", 0.1667, 0.667, 0.54], ["Si", 0.3341, 0.9997, 0.5401], ["Si", 0.1665, 0.1666, 0.5394], ["Si", 0.3336, 0.5003, 0.5394], ["Si", 0.5002, 0.8336, 0.5396], ["Si", 0.5004, 0.3335, 0.5399], ["Si", 0.6665, 0.6664, 0.5394], ["Si", 0.8336, 0.0003, 0.5397], ["Si", 0.667, 0.1675, 0.5396], ["Si", 0.8338, 0.5003, 0.5398], ["Si", 0.9997, 0.8329, 0.54], ["Si", 0.0005, 0.3336, 0.5397], ["C", 0.1667, 0.5, 0.5261], ["C", 0.3333, 0.8333, 0.5261], ["C", 0.1667, 1.0, 0.5261], ["C", 0.3333, 0.3333, 0.5261], ["C", 0.5, 0.6667, 0.5261], ["C", 0.5, 0.1667, 0.5261], ["C", 0.6667, 0.5, 0.5261], ["C", 0.8333, 0.8333, 0.5261], ["C", 0.6667, 1.0, 0.5261], ["C", 0.8333, 0.3333, 0.5261], ["C", 0.0, 0.6667, 0.5261], ["C", 0.0, 0.1667, 0.5261], ["Si", 0.1667, 0.5, 0.485], ["Si", 0.3333, 0.8333, 0.485], ["Si", 0.1667, 1.0, 0.485], ["Si", 0.3333, 0.3333, 0.485], ["Si", 0.5, 0.6667, 0.485], ["Si", 0.5, 0.1667, 0.485], ["Si", 0.6667, 0.5, 0.485], ["Si", 0.8333, 0.8333, 0.485], ["Si", 0.6667, 1.0, 0.485], ["Si", 0.8333, 0.3333, 0.485], ["Si", 0.0, 0.6667, 0.485], ["Si", 0.0, 0.1667, 0.485], ["C", 0.1667, 0.6667, 0.4713], ["C", 0.3333, 0.0, 0.4713], ["C", 0.1667, 0.1667, 0.4713], ["C", 0.3333, 0.5, 0.4713], ["C", 0.5, 0.8333, 0.4713], ["C", 0.5, 0.3333, 0.4713], ["C", 0.6667, 0.6667, 0.4713], ["C", 0.8333, 0.0, 0.4713], ["C", 0.6667, 0.1667, 0.4713], ["C", 0.8333, 0.5, 0.4713], ["C", 0.0, 0.8333, 0.4713], ["C", 0.0, 0.3333, 0.4713], ["Si", 0.1667, 0.6667, 0.4304], ["Si", 0.3333, 0.0, 0.4304], ["Si", 0.1667, 0.1667, 0.4304], ["Si", 0.3333, 0.5, 0.4304], ["Si", 0.5, 0.8333, 0.4304], ["Si", 0.5, 0.3333, 0.4304], ["Si", 0.6667, 0.6667, 0.4304], ["Si", 0.8333, 0.0, 0.4304], ["Si", 0.6667, 0.1667, 0.4304], ["Si", 0.8333, 0.5, 0.4304], ["Si", 0.0, 0.8333, 0.4304], ["Si", 0.0, 0.3333, 0.4304], ["C", 1.0, 0.5, 0.4169], ["C", 0.1667, 0.8333, 0.4169], ["C", 0.0, 0.0, 0.4169], ["C", 0.1667, 0.3333, 0.4169], ["C", 0.3333, 0.6667, 0.4169], ["C", 0.3333, 0.1667, 0.4169], ["C", 0.5, 0.5, 0.4169], ["C", 0.6667, 0.8333, 0.4169], ["C", 0.5, 1.0, 0.4169], ["C", 0.6667, 0.3333, 0.4169], ["C", 0.8333, 0.6667, 0.4169], ["C", 0.8333, 0.1667, 0.4169], ["Si", 1.0, 0.5, 0.3758], ["Si", 0.1667, 0.8333, 0.3758], ["Si", 0.0, 0.0, 0.3758], ["Si", 0.1667, 0.3333, 0.3758], ["Si", 0.3333, 0.6667, 0.3758], ["Si", 0.3333, 0.1667, 0.3758], ["Si", 0.5, 0.5, 0.3758], ["Si", 0.6667, 0.8333, 0.3758], ["Si", 0.5, 1.0, 0.3758], ["Si", 0.6667, 0.3333, 0.3758], ["Si", 0.8333, 0.6667, 0.3758], ["Si", 0.8333, 0.1667, 0.3758], ["C", 0.1667, 0.6667, 0.3621], ["C", 0.3333, 0.0, 0.3621], ["C", 0.1667, 0.1667, 0.3621], ["C", 0.3333, 0.5, 0.3621], ["C", 0.5, 0.8333, 0.3621], ["C", 0.5, 0.3333, 0.3621], ["C", 0.6667, 0.6667, 0.3621], ["C", 0.8333, 0.0, 0.3621], ["C", 0.6667, 0.1667, 0.3621], ["C", 0.8333, 0.5, 0.3621], ["C", 0.0, 0.8333, 0.3621], ["C", 0.0, 0.3333, 0.3621], ["H", 0.1667, 0.6667, 0.3389], ["H", 0.3333, 0.0, 0.3389], ["H", 0.1667, 0.1667, 0.3389], ["H", 0.3333, 0.5, 0.3389], ["H", 0.5, 0.8333, 0.3389], ["H", 0.5, 0.3333, 0.3389], ["H", 0.6667, 0.6667, 0.3389], ["H", 0.8333, 0.0, 0.3389], ["H", 0.6667, 0.1667, 0.3389], ["H", 0.8333, 0.5, 0.3389], ["H", 0.0, 0.8333, 0.3389], ["H", 0.0, 0.3333, 0.3389], ["Si", 0.9928, 0.4963, 0.0008], ["Si", 0.1646, 0.8319, 0.0018], ["Si", 0.0002, 0.0002, 0.9982], ["Si", 0.1625, 0.3332, 0.9996], ["Si", 0.3297, 0.6663, 0.0007], ["Si", 0.326, 0.1618, 0.0006], ["Si", 0.4945, 0.4975, 0.998], ["Si", 0.6651, 0.8327, 0.0002], ["Si", 0.4951, 0.998, 0.0011], ["Si", 0.6621, 0.3323, 0.0013], ["Si", 0.8311, 0.6664, 0.0003], ["Si", 0.8276, 0.1653, 0.9997], ["C", 0.1614, 0.6628, 0.014], ["C", 0.3311, 0.999, 0.0147], ["C", 0.1625, 0.1669, 0.0132], ["C", 0.3305, 0.4994, 0.013], ["C", 0.4974, 0.832, 0.0137], ["C", 0.4947, 0.3314, 0.0126], ["C", 0.6616, 0.6637, 0.0131], ["C", 0.8334, 0.0007, 0.0127], ["C", 0.6623, 0.1651, 0.0139], ["C", 0.8294, 0.4989, 0.014], ["C", 0.9986, 0.8342, 0.0135], ["C", 0.9951, 0.3309, 0.0134], ["Si", 0.1654, 0.6654, 0.0549], ["Si", 0.3333, 0.0001, 0.0551], ["Si", 0.1654, 0.1665, 0.0543], ["Si", 0.3332, 0.4999, 0.0542], ["Si", 0.4996, 0.8328, 0.0547], ["Si", 0.4989, 0.3332, 0.0543], ["Si", 0.6652, 0.6658, 0.0542], ["Si", 0.8341, 0.0005, 0.0541], ["Si", 0.6659, 0.1662, 0.0548], ["Si", 0.833, 0.5, 0.0548], ["Si", 0.9997, 0.8339, 0.0545], ["Si", 0.999, 0.3325, 0.0545], ["C", 0.1667, 0.5, 0.0681], ["C", 0.3333, 0.8333, 0.0681], ["C", 0.1667, 1.0, 0.0681], ["C", 0.3333, 0.3333, 0.0681], ["C", 0.5, 0.6667, 0.0681], ["C", 0.5, 0.1667, 0.0681], ["C", 0.6667, 0.5, 0.0681], ["C", 0.8333, 0.8333, 0.0681], ["C", 0.6667, 1.0, 0.0681], ["C", 0.8333, 0.3333, 0.0681], ["C", 0.0, 0.6667, 0.0681], ["C", 0.0, 0.1667, 0.0681], ["Si", 0.1667, 0.5, 0.1092], ["Si", 0.3333, 0.8333, 0.1092], ["Si", 0.1667, 1.0, 0.1092], ["Si", 0.3333, 0.3333, 0.1092], ["Si", 0.5, 0.6667, 0.1092], ["Si", 0.5, 0.1667, 0.1092], ["Si", 0.6667, 0.5, 0.1092], ["Si", 0.8333, 0.8333, 0.1092], ["Si", 0.6667, 1.0, 0.1092], ["Si", 0.8333, 0.3333, 0.1092], ["Si", 0.0, 0.6667, 0.1092], ["Si", 0.0, 0.1667, 0.1092], ["C", 0.1667, 0.6667, 0.1229], ["C", 0.3333, 0.0, 0.1229], ["C", 0.1667, 0.1667, 0.1229], ["C", 0.3333, 0.5, 0.1229], ["C", 0.5, 0.8333, 0.1229], ["C", 0.5, 0.3333, 0.1229], ["C", 0.6667, 0.6667, 0.1229], ["C", 0.8333, 0.0, 0.1229], ["C", 0.6667, 0.1667, 0.1229], ["C", 0.8333, 0.5, 0.1229], ["C", 0.0, 0.8333, 0.1229], ["C", 0.0, 0.3333, 0.1229], ["Si", 0.1667, 0.6667, 0.1638], ["Si", 0.3333, 0.0, 0.1638], ["Si", 0.1667, 0.1667, 0.1638], ["Si", 0.3333, 0.5, 0.1638], ["Si", 0.5, 0.8333, 0.1638], ["Si", 0.5, 0.3333, 0.1638], ["Si", 0.6667, 0.6667, 0.1638], ["Si", 0.8333, 0.0, 0.1638], ["Si", 0.6667, 0.1667, 0.1638], ["Si", 0.8333, 0.5, 0.1638], ["Si", 0.0, 0.8333, 0.1638], ["Si", 0.0, 0.3333, 0.1638], ["C", 1.0, 0.5, 0.1773], ["C", 0.1667, 0.8333, 0.1773], ["C", 0.0, 0.0, 0.1773], ["C", 0.1667, 0.3333, 0.1773], ["C", 0.3333, 0.6667, 0.1773], ["C", 0.3333, 0.1667, 0.1773], ["C", 0.5, 0.5, 0.1773], ["C", 0.6667, 0.8333, 0.1773], ["C", 0.5, 1.0, 0.1773], ["C", 0.6667, 0.3333, 0.1773], ["C", 0.8333, 0.6667, 0.1773], ["C", 0.8333, 0.1667, 0.1773], ["Si", 1.0, 0.5, 0.2184], ["Si", 0.1667, 0.8333, 0.2184], ["Si", 0.0, 0.0, 0.2184], ["Si", 0.1667, 0.3333, 0.2184], ["Si", 0.3333, 0.6667, 0.2184], ["Si", 0.3333, 0.1667, 0.2184], ["Si", 0.5, 0.5, 0.2184], ["Si", 0.6667, 0.8333, 0.2184], ["Si", 0.5, 1.0, 0.2184], ["Si", 0.6667, 0.3333, 0.2184], ["Si", 0.8333, 0.6667, 0.2184], ["Si", 0.8333, 0.1667, 0.2184], ["C", 0.1667, 0.6667, 0.232], ["C", 0.3333, 0.0, 0.232], ["C", 0.1667, 0.1667, 0.232], ["C", 0.3333, 0.5, 0.232], ["C", 0.5, 0.8333, 0.232], ["C", 0.5, 0.3333, 0.232], ["C", 0.6667, 0.6667, 0.232], ["C", 0.8333, 0.0, 0.232], ["C", 0.6667, 0.1667, 0.232], ["C", 0.8333, 0.5, 0.232], ["C", 0.0, 0.8333, 0.232], ["C", 0.0, 0.3333, 0.232], ["H", 0.1667, 0.6667, 0.2552], ["H", 0.3333, 0.0, 0.2552], ["H", 0.1667, 0.1667, 0.2552], ["H", 0.3333, 0.5, 0.2552], ["H", 0.5, 0.8333, 0.2552], ["H", 0.5, 0.3333, 0.2552], ["H", 0.6667, 0.6667, 0.2552], ["H", 0.8333, 0.0, 0.2552], ["H", 0.6667, 0.1667, 0.2552], ["H", 0.8333, 0.5, 0.2552], ["H", 0.0, 0.8333, 0.2552], ["H", 0.0, 0.3333, 0.2552], ["O", 0.9177, 0.1636, 0.8627], ["Nb", 0.1824, 0.0849, 0.9314], ["O", 0.2995, 0.4991, 0.9116], ["Nb", 0.4541, 0.4707, 0.9199], ["N", 0.5292, 0.8583, 0.6771], ["O", 0.4813, 0.4891, 0.9623], ["O", 0.7667, 0.9928, 0.7392], ["Nb", 0.1521, 0.9869, 0.653], ["N", 0.213, 0.4885, 0.844], ["O", 0.7276, 0.8408, 0.8003], ["Sn", 0.8519, 0.3542, 0.6553], ["N", 0.9692, 0.3301, 0.6894], ["O", 0.7581, 0.8594, 0.86], ["N", 0.6774, 0.8516, 0.963], ["N", 0.9711, 0.8661, 0.9084], ["O", 0.6904, 0.1672, 0.6802], ["O", 0.0147, 0.943, 0.8489], ["Nb", 0.2677, 0.2555, 0.7753], ["N", 0.4977, 0.5062, 0.6315], ["Nb", 0.4845, 0.6779, 0.658], ["Nb", 0.6926, 0.9913, 0.6527], ["Nb", 0.6821, 0.4457, 0.8676], ["O", 0.8089, 0.6498, 0.6297], ["N", 0.1232, 0.4556, 0.8284], ["O", 0.8034, 0.4846, 0.6792], ["Sn", 0.0668, 0.7045, 0.6974], ["N", 0.8315, 0.6772, 0.9637], ["Sn", 0.2631, 0.721, 0.7523], ["Nb", 0.074, 0.8916, 0.7663], ["O", 0.4845, 0.8731, 0.9172], ["Nb", 0.8021, 0.7883, 0.9387], ["Nb", 0.3153, 0.8574, 0.9367], ["O", 0.836, 0.1768, 0.6298], ["O", 0.1782, 0.0692, 0.7919], ["O", 0.3538, 0.2673, 0.9202], ["Nb", 0.7925, 0.3426, 0.936], ["Nb", 0.6421, 0.9118, 0.7729], ["N", 0.5625, 0.0781, 0.7303], ["O", 0.6434, 0.6487, 0.9168], ["O", 0.806, 0.166, 0.9639], ["O", 0.3583, 0.3593, 0.808], ["N", 0.6633, 0.8321, 0.6309], ["O", 0.7781, 0.6157, 0.8429], ["O", 0.591, 0.2902, 0.8433], ["O", 0.6829, 0.1726, 0.9173], ["O", 0.6702, 0.3371, 0.9655], ["Nb", 0.6717, 0.5246, 0.6597], ["O", 0.003, 0.4991, 0.6298], ["N", 0.1606, 0.8501, 0.6323], ["O", 0.0702, 0.7334, 0.7454], ["O", 0.2622, 0.3628, 0.7408], ["O", 0.9656, 0.7996, 0.7992], ["Nb", 0.8329, 0.8011, 0.8287], ["O", 0.4901, 0.9877, 0.9651], ["O", 0.8932, 0.8414, 0.7449], ["N", 0.2984, 0.8135, 0.7121], ["O", 0.2995, 0.1357, 0.9659], ["O", 0.3235, 0.0379, 0.6799], ["O", 0.767, 0.4522, 0.9073], ["O", 0.1264, 0.5622, 0.7819], ["Nb", 0.4819, 0.0894, 0.7654], ["O", 0.0166, 0.9007, 0.6892], ["Sn", 0.3725, 0.254, 0.8475], ["O", 0.6044, 0.0554, 0.7906], ["O", 0.8542, 0.3049, 0.7495], ["O", 0.0074, 0.9981, 0.9618], ["O", 0.0837, 0.2715, 0.7861], ["Sn", 0.0991, 0.7898, 0.8854], ["O", 0.0038, 0.2, 0.7286], ["O", 0.7917, 0.9766, 0.9126], ["O", 0.176, 0.6764, 0.9182], ["O", 0.3238, 0.511, 0.68], ["O", 0.8362, 0.0287, 0.6868], ["Nb", 0.0491, 0.387, 0.7615], ["O", 0.6401, 0.6604, 0.6789], ["N", 0.5134, 0.4418, 0.8781], ["O", 0.1809, 0.8353, 0.9667], ["O", 0.3196, 0.6703, 0.9648], ["O", 0.5411, 0.0115, 0.6298], ["O", 0.1588, 0.3394, 0.964], ["O", 0.682, 0.3463, 0.6304], ["Nb", 0.6605, 0.988, 0.9374], ["O", 0.1908, 0.3418, 0.6288], ["N", 0.2621, 0.9707, 0.9128], ["O", 0.9833, 0.3651, 0.9158], ["Nb", 0.8054, 0.1747, 0.7142], ["O", 0.1368, 0.0573, 0.7385], ["O", 0.4442, 0.2416, 0.7652], ["Nb", 0.9539, 0.9901, 0.7177], ["Nb", 0.9345, 0.9866, 0.8823], ["O", 0.8902, 0.403, 0.8617], ["O", 0.1827, 0.2183, 0.6825], ["Nb", 0.3376, 0.3239, 0.6523], ["O", 0.982, 0.4823, 0.9642], ["O", 0.0101, 0.0059, 0.6296], ["O", 0.0945, 0.1551, 0.9025], ["O", 0.4999, 0.3629, 0.6765], ["O", 0.1489, 0.5172, 0.7287], ["O", 0.354, 0.6727, 0.6291], ["N", 0.4649, 0.7666, 0.7645], ["Nb", 0.4433, 0.9761, 0.6946], ["Nb", 0.1656, 0.3667, 0.7022], ["N", 0.316, 0.1657, 0.6306], ["Sn", 0.1629, 0.5026, 0.9417], ["Nb", 0.0033, 0.3436, 0.8755], ["O", 0.2966, 0.9211, 0.771]]}, "definitions": "The barrier for holes is the channel's valence edge less the insulator's, and that for electrons is the insulator's conduction edge less the channel's. By our own rule, the glass's valence edge passes over one filled level for every 20 anions, which in oxides usually puts it 0.2 to 0.7 eV under the highest, and with nitrogen can put it further. Its conduction edge passes over up to as many empty levels that are spread over fewer than ten atoms.", "run_times": ["r²SCAN and HSE06 on the channel's crystal (8 atoms): 8 s on 16 vCPUs (Intel Xeon).", "melt, quench and vibrations of the glass with PET-MAD, 6 runs (102 atoms): 1,849 to 1,999 s each on 4 vCPUs (AMD EPYC).", "r²SCAN relaxation of the glass in the DFT code, 6 runs (102 atoms): 326 to 977 s each on 16 vCPUs (Intel Xeon).", "levels of the glass in the DFT code, once with HSE06 and twice with dielectric-dependent PBE0, 6 runs (102 atoms): 432 to 887 s each on 16 vCPUs (Intel Xeon).", "melt and quench of the insulator on the channel with PET-MAD, 10 runs (274 atoms): 1,316 to 1,963 s each on 16 vCPUs (AMD EPYC).", "r²SCAN relaxation of the stack in the DFT code, 10 runs (370 atoms): 217 to 728 s each on 16 vCPUs (Intel Xeon)."]}